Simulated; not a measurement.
{"formula": "Sc6HfZr5", "space_group": "C2/m", "property": "Bader charges", "method": {"name": "r²SCAN, with Bader's analysis of the density", "program": "our DFT code", "known_error": "In our tests on over 100 crystals, our DFT code's and VASP's mean charges of an element differed by 0.01 e in the median, and by about 0.3 e at most, in perchlorates, where our DFT code's match a calculation with all the electrons."}, "notes": ["Sites are numbered by element in the order of the structure's list, and are given only where an element's atoms differ by 0.05 e or more.", "A Bader charge is not an oxidation state: in a salt it's usually smaller, and in an alloy it also counts how the atoms share the space.", "Our own script averages the atoms' charges, and gives any maximum of the density on a bond between two like atoms of a non-metal or metalloid to those atoms.", "Electrons between the atoms, as in an electride, count as an atom's unless the density has a maximum there.", "The values leave out spin–orbit coupling."], "values": {"mean_charges_e": {"Sc": 0.96, "Hf": -1.55, "Zr": -0.85}, "charges_of_unlike_sites_e": {"Zr1": -0.94, "Zr2": -0.71, "Zr3": -0.94}, "mean_basin_volumes_Å3": {"Sc": 15.7, "Hf": 35.6, "Zr": 30.8}}, "structure": {"cell": {"a": 5.531, "b": 9.591, "c": 10.866, "beta": 99.87}, "sites": [["Sc", "4i", 0.2494, 0, 0.7514], ["Sc", "8j", 0.2491, 0.1661, 0.2487], ["Hf", "2a", 0, 0, 0], ["Zr", "2d", 0, 0.5, 0.5], ["Zr", "4g", 0, 0.3334, 0], ["Zr", "4h", 0, 0.1668, 0.5]], "relaxed_in": "r²SCAN", "starting_structure": "a calculated one from the Alexandria database"}, "ground_state": {"method": "r²SCAN", "program": "our DFT code", "energy_above_hull_meV_per_atom": 99, "magnetic_order": "none"}, "run_times": {"this_property": ["Our DFT code, r²SCAN single point with Bader charges (12 atoms, 324 k-points): 35 s on 16 vCPUs (Intel Xeon)."]}}